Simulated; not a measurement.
{"formula": "TiCo", "space_group": "Pm-3m", "property": "magnetic moments under pressure", "method": {"name": "r²SCAN, from cells of slightly less and more volume with the shape and atoms relaxed, at 0 K", "program": "dft", "known_error": "In our tests of r²SCAN on three strongly magnetic metals, the net moment's fall with pressure was within 12% of the measured one in two of them, but three times too small in YFe₂, and in 29 crystals whose d ln m/d ln V was 1 or more, another meta-GGA found no magnetic order in half, and typically differed by a factor of two in the rest."}, "notes": ["The remaining notes are on the crystal's structure and ground state.", "r²SCAN can give a metal moments that are too large, or that the real one lacks, and can choose the wrong order."], "structure": {"cell": {"a": 2.988}, "sites": [["Ti", "1a", 0, 0, 0], ["Co", "1b", 0.5, 0.5, 0.5]], "relaxed_in": "r²SCAN", "starting_structure": "a calculated one from the Materials Project"}, "values": {"log_moment_slope_with_log_volume": 2.09, "hydrostatic_bulk_modulus_GPa": 161}, "measured": ["The measured bulk modulus is 154 GPa, by rectangular parallelepiped resonance (quoted by Bioud et al., Physics of the Solid State, 2025).", "Crystals usually soften as they warm, so a modulus that is measured at room temperature tends to lie below the true one at 0 K."], "ground_state": {"method": "r²SCAN", "program": "dft", "energy_above_hull_meV_per_atom": 0, "magnetic_order": "ferromagnetic"}, "notes_on_the_results": {"notes": ["With 2% less and more volume (steps of 0.02 in ln V), and the shape and atoms relaxed, in the same magnetic order, the pressure changes by +3.35 and −3.07 GPa, which is a bulk modulus of 161 GPa.", "The integral of the spin density's size, which is 0.97 μB per atom, changes by −4.16% when squeezed and by +4.20% when stretched, so d ln m/d ln V is 2.09. The net moment changes by +0.002 and −0.002 μB per formula unit."]}, "run_times": {"this_property": ["r²SCAN relaxation in a fixed cell, 3 runs (2 atoms, 8,788 k-points, spin-polarised, 1 step): 10 to 15 s each on 4 vCPUs (AMD EPYC), summing to 40 s."]}}